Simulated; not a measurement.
{"material": "amorphous Ge₁₂Te₇₀Se₁₈", "family": "selector and phase-change alloys", "design": {"base": "Te", "second": "Ge", "second_percent": 12, "third": "Se", "third_percent": 18, "fourth": null, "fourth_percent": 0}, "nominal_atomic_percent": {"Ge": 12.0, "Se": 18.0, "Te": 70.0}, "method": "A learned potential (a NEP) cooled 6 melts of about 100 atoms (starting temperature 1200 K) at 0.7 K/ps, under 0.3 GPa, and another, PET-MAD, annealed them. r²SCAN+rVV10 then relaxed each glass's atoms and volume at 0 K. The melts were cooled under a load, which was chosen to bring six trial glasses near their measured densities. So fast a quench leaves more disorder than a real glass has, and the composition may really crystallise or unmix. VASP then calculated the cells in r²SCAN+rVV10 at one k-point, without spin. A cell counts as relaxed if no force is over 0.15 eV/Å. A learned potential proposes how the ions follow a strain or a field, and directions in which it slides are pinned. That can leave one cell's modulus a fifth too high. The moduli are Voigt's averages, an upper bound. Neighbours are counted within 0.4 Å of the sum of their covalent radii but not across four-membered rings, and their means are over the atoms. The mean bond length averages each kind of bond's median. The formation energy is from the elements' crystals and molecules, whose runs had their own cutoff and k-meshes, with no correction. The electrons' responses are plain r²SCAN's. The spectrum is of independent electrons on a finer mesh, with the empty bands raised by HSE06's shift. Tauc's line is fitted where α is 100,000 to 400,000 per cm. The index is at 1550 nm, from that spectrum alone. The index leaves out the defects' absorption, below the Tauc gap or under 0.25 eV in r²SCAN. A nearly gapless cell's index can be a fifth from the others'.", "check_against_measurements": {"summary": "Against measurements on chalcogenide films and glasses, this method's mean error, and its root-mean-square error in a change, were: density 3% low and 4% (32 cases, and 1 with no value); Young's modulus 14% low and 20% (32 cases); index 7% high and 11% (18 cases); dielectric constant κ 4% high and 24% (8 cases, and 2 with no value); Tauc gap 22% low and 29% (27 cases). Over amorphous materials of all sorts, they were 1% high and 2% for 50 bond lengths, and 1% high and 13% for 53 coordination numbers. Between like materials the Tauc gap did no better than predicting no change. There were too few cases to judge dielectric constant κ. No formation energy or thermal conductivity was compared.", "properties": {"density": {"bar": "met", "least_change_taken_as_resolved": "10%"}, "Young's modulus": {"bar": "missed, with an error in a change of 20%, against a bar of 13% and 44% for predicting no change", "least_change_taken_as_resolved": "22%"}, "refractive index": {"bar": "missed, with an error in a change of 11%, against a bar of 3.5% and 22% for predicting no change", "least_change_taken_as_resolved": "13%"}, "mean bond length": {"bar": "missed, with an error in a change of 2.7% among films, against a bar of 2% and 22% for predicting no change", "least_change_taken_as_resolved": "4%"}, "mean coordination number": {"bar": "missed, with an error in a change of 13% (15% among films), against a bar of 10% and 69% for predicting no change", "least_change_taken_as_resolved": "17%"}}, "failed": {"Tauc gap, between like materials": "an error in a change of 29%, against a bar of 9% and 24% for predicting no change"}}, "remarks": ["Tauc's line is fitted to the cells' mean r²SCAN spectrum of independent electrons, raised by that much, where α is 100,000 to 400,000 cm⁻¹."], "density_g_per_cm3": {"mean": 5.321, "standard_error": 0.045, "cells": 6}, "youngs_modulus_gpa": {"mean": 18.184, "standard_error": 1.128, "cells": 6}, "refractive_index": {"mean": 4.302, "standard_error": 0.079, "cells": 4}, "tauc_gap_ev": {"mean": 0.721, "standard_error": 0.027, "cells": 4}, "mean_coordination": {"mean": 2.387, "standard_error": 0.03, "cells": 6}, "mean_bond_length_angstrom": {"mean": 2.68, "standard_error": 0.009, "cells": 6}, "formation_energy_ev_per_atom": {"mean": 0.045, "standard_error": 0.003, "cells": 6}, "reuss_lower_bound_on_youngs_modulus_gpa": 16.599, "neighbours": {"Ge": {"Ge": {"number": 0.028, "median_distance_angstrom": 2.464}, "Se": {"number": 2.083, "median_distance_angstrom": 2.39}, "Te": {"number": 1.833, "median_distance_angstrom": 2.629}}, "Se": {"Ge": {"number": 1.389, "median_distance_angstrom": 2.39}, "Te": {"number": 0.611, "median_distance_angstrom": 2.597}}, "Te": {"Ge": {"number": 0.314, "median_distance_angstrom": 2.629}, "Se": {"number": 0.157, "median_distance_angstrom": 2.597}, "Te": {"number": 1.748, "median_distance_angstrom": 2.832}}}, "spectrum": {"note": "Near and below the gap it includes the defect states that so fast a quench leaves.", "photon_energy_ev": [0.2, 0.7, 1.2, 1.7, 2.2, 2.7, 3.2, 3.7], "epsilon_2": [0.0, 7.205, 6.276, 12.098, 16.139, 16.435, 13.839, 10.456]}, "notes_on_the_results": {"remarks": ["Cell 1 gave no response to a field. Its gap in r²SCAN is under 0.25 eV, which is too narrow for a finite field.", "Cell 2 gave no response to a field. Its gap in r²SCAN is under 0.25 eV, which is too narrow for a finite field.", "Cell 3 gave no response to a field. Its gap in r²SCAN is under 0.25 eV, which is too narrow for a finite field.", "HSE06's highest filled and lowest empty levels at Γ, which may be a defect's, lie 0.22, 0.43, 0.29, 0.56 eV apart in the cells. It puts the six levels on each side of the gap 0.31 eV further apart, on average, than r²SCAN does.", "The cells' own indices are 4.525, 4.233, 4.194, 4.269, and those cells' mean density is 5.327 g/cm³.", "These cells' mean spectrum absorbs at the index's wavelength (α is about 50,000 cm⁻¹), so that figure is the real part."]}, "run_times": ["melt and quench on a learned NEP in LAMMPS, and an anneal on PET-MAD-S 1.6, 6 runs (100 atoms): 943 to 971 s each on 4 vCPUs (AMD EPYC).", "r²SCAN+rVV10 relaxation in VASP, 6 runs (100 atoms): 765 to 2,453 s each on 16 vCPUs (AMD EPYC, Intel Xeon).", "r²SCAN response to a field in VASP, with no result, 3 runs: 107 to 200 s each on 16 vCPUs (AMD EPYC).", "r²SCAN+rVV10 elastic constants in VASP, 6 runs (100 atoms): 907 to 1,817 s each on 16 vCPUs (AMD EPYC, Intel Xeon).", "HSE06 levels in VASP, 4 runs (100 atoms): 194 to 358 s each on 16 vCPUs (AMD EPYC, Intel Xeon).", "r²SCAN optical spectrum in VASP, 4 runs (100 atoms): 576 to 800 s each on 16 vCPUs (AMD EPYC, Intel Xeon).", "r²SCAN response to a field in VASP (100 atoms): 4,169 s on 16 vCPUs (AMD EPYC).", "r²SCAN+rVV10 force constants in VASP (100 atoms): 688 s on 16 vCPUs (AMD EPYC)."]}